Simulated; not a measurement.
{"series": "MoO(PhEt)* → MoO* + PhEt* (PhEt is ethylbenzene, C8H10), on the clean faces of conductors", "what_changes": "the face", "about": "These values are gathered from the members' own records, and the series may have further members that aren't given here. A pair of members is compared in the methods that have both. The methods disagree on it if two put it in opposite orders, each by more than any stated margin, and it's otherwise too close to tell if one is within that margin. Signs are counted likewise. A percentage is null where the mean size is within the margin. Agreement between methods doesn't show that they're right.", "quantities": [{"quantity": "the reaction's energy, in eV", "methods_and_checks": ["Plane-wave PAW DFT. rev-vdW-DF2 made the structures and vibrations, from starts that learned potentials proposed, and r²SCAN+rVV10, optB88-vdW and RPBE are single points on those structures. optB88-vdW is close kin to rev-vdW-DF2, so their agreement shows little, and RPBE has no dispersion, so it binds large fragments too weakly. A star marks what is adsorbed. Each fragment is alone in its cell on a clean face, where a film that grows is crowded and rough. Energies are electronic, with no zero-point energy unless they say so. Against 9 binding energies of H, O and small molecules on Ru, Rh and Ir, derived from measurements, the mean absolute error was 0.33 eV (29% of the mean size) in rev-vdW-DF2, 0.49 (43%) in r²SCAN+rVV10, 0.33 (29%) in optB88-vdW and 0.29 (25%) in RPBE. In rev-vdW-DF2, all of them were too strong. RPBE's error is mostly that of NH₃ and two alkanes, which it binds too weakly or not at all. In rev-vdW-DF2, 7 differences between them of over 0.2 eV (0.61 on average) were 25% off, and 100% had the right sign. So rev-vdW-DF2 missed our pass mark (0.2 eV and 25%, with differences under 50% off and 85% right in sign). Trends between faces are barely tested. No measured case had a halogen, a precursor or a large ligand, or was on Mo or a compound. In all 26 whole reactions that were checked against tabulated enthalpies (of metal halides, carbonyls and RuO₄), all four methods put the way from the gaseous precursor to the film too far uphill, by a mean 1.6 to 1.9 eV a molecule (47% to 57% of the mean size). Their spread doesn't show this error, and how it's shared among the steps is unknown."], "members": [{"member": "Mo(110)", "note": "MoO(PhEt)* has a ring that lies on the slab, and holds its Mo by only one carbon, so it's well on the way to splitting.", "rev-vdW-DF2": 0.33, "r²SCAN+rVV10": 0.3, "optB88-vdW": 0.25, "RPBE": 0.15}, {"member": "Mo(111)", "rev-vdW-DF2": 0.32, "r²SCAN+rVV10": 0.27, "optB88-vdW": 0.28, "RPBE": 0.34}, {"member": "Mo(321)", "note": "MoO(PhEt)* has a ring that lies on the slab, and holds its Mo by only one carbon, so it's well on the way to splitting.", "rev-vdW-DF2": 0.06, "r²SCAN+rVV10": 0.05, "optB88-vdW": 0.05, "RPBE": -0.15}], "agreement": {"margin": 0.05, "all methods but RPBE": {"on_each_member's_sign": {"agree": 2, "disagree": 0, "too_close_to_tell": 1}, "on_each_pair's_order": {"agree": 2, "disagree": 0, "too_close_to_tell": 1}}, "all methods": {"on_each_member's_sign": {"agree": 2, "disagree": 1}, "on_each_pair's_order": {"agree": 2, "disagree": 0, "too_close_to_tell": 1}}, "r²SCAN+rVV10 against rev-vdW-DF2": {"on_each_member's_sign": {"agree": 2, "disagree": 0, "too_close_to_tell": 1}, "on_each_pair's_order": {"agree": 2, "disagree": 0, "too_close_to_tell": 1}, "mean_difference": -0.03, "mean_absolute_difference_as_percent_of_the_mean_size": 12.7, "mean_absolute_difference_in_changes_between_members_as_percent_of_their_mean_size": 14.8}, "optB88-vdW against rev-vdW-DF2": {"on_each_member's_sign": {"agree": 2, "disagree": 0, "too_close_to_tell": 1}, "on_each_pair's_order": {"agree": 2, "disagree": 0, "too_close_to_tell": 1}, "mean_difference": -0.0433, "mean_absolute_difference_as_percent_of_the_mean_size": 18.3, "mean_absolute_difference_in_changes_between_members_as_percent_of_their_mean_size": 25.9}, "RPBE against rev-vdW-DF2": {"on_each_member's_sign": {"agree": 2, "disagree": 1}, "on_each_pair's_order": {"agree": 2, "disagree": 0, "too_close_to_tell": 1}, "mean_difference": -0.123, "mean_absolute_difference_as_percent_of_the_mean_size": 57.7, "mean_absolute_difference_in_changes_between_members_as_percent_of_their_mean_size": 85.2}}}, {"quantity": "the barrier, as the rise from the reactants to the highest of them, the top and the products, in eV", "methods_and_checks": ["Plane-wave PAW DFT. rev-vdW-DF2 made the structures and vibrations, from starts that learned potentials proposed, and r²SCAN+rVV10, optB88-vdW and RPBE are single points on those structures. optB88-vdW is close kin to rev-vdW-DF2, so their agreement shows little, and RPBE has no dispersion, so it binds large fragments too weakly. A star marks what is adsorbed. Each fragment is alone in its cell on a clean face, where a film that grows is crowded and rough. Energies are electronic, with no zero-point energy unless they say so. Against 15 barriers of small molecules on Ru, Rh, Ir and NiAl, derived from measurements (three are those of functionals that match molecular beams, one of them RPBE), the mean absolute error was 0.41 eV (46% of the mean size) in rev-vdW-DF2, 0.50 (55%) in r²SCAN+rVV10, 0.35 (39%) in optB88-vdW and 0.16 (18%) in RPBE. On average rev-vdW-DF2 put the 7 from the gas 0.56 eV (77%) too low, the 5 splittings on the surface 0.29 eV (31%) too low and the 3 recombinations 0.28 eV (22%) too high. In rev-vdW-DF2, 29 differences between them of over 0.2 eV (0.87 on average) were 58% off, and 86% had the right sign. So rev-vdW-DF2 missed our pass mark (0.2 eV and 25%, with differences under 50% off and 85% right in sign). RPBE met it. Trends between faces are barely tested. No measured case had a halogen, a precursor or a large ligand, or was on Mo or a silicide. In all 26 whole reactions that were checked against tabulated enthalpies (of metal halides, carbonyls and RuO₄), all four methods put the way from the gaseous precursor to the film too far uphill, by a mean 1.6 to 1.9 eV a molecule (47% to 57% of the mean size). Their spread doesn't show this error, and how it's shared among the steps is unknown."], "members": [{"member": "Mo(110)", "note": "The Mo–C distance is already 2.88 Å in the minimum before this saddle, which is past what counts as a bond. MoO(PhEt)* has a ring that lies on the slab, and holds its Mo by only one carbon, so it's well on the way to splitting. On a rigid slab the saddle has no imaginary mode, so its lowest one is left out of the rates.", "rev-vdW-DF2": 0.66, "r²SCAN+rVV10": 0.71, "optB88-vdW": 0.6, "RPBE": 0.68}, {"member": "Mo(111)", "r²SCAN+rVV10": 0.77, "optB88-vdW": 0.72, "RPBE": 0.81}, {"member": "Mo(321)", "note": "MoO(PhEt)* has a ring that lies on the slab, and holds its Mo by only one carbon, so it's well on the way to splitting.", "rev-vdW-DF2": 0.74, "r²SCAN+rVV10": 0.82, "optB88-vdW": 0.62, "RPBE": 0.52}]}]}